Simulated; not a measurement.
{"formula": "Cs4PuS4", "space_group": "I-42m", "property": "relaxed structure and formation energy", "method": {"name": "r²SCAN+rVV10", "program": "dft", "known_error": "On compounds of Pa to Cm in our tests, with or without rVV10, it missed over 50 measured formation enthalpies by 0.07 to 0.08 eV per atom and 147 volumes by 2.2% on average."}, "notes": ["A learned potential took the relaxation's first steps, and DFT finished it. No distortion of lower symmetry was looked for, except any that an order of spins or orbitals brings, so the crystal may be unstable against one.", "The values with spin–orbit coupling rest on a further run, with no atom moved and the spins started along c. All the others leave it out. With Pa to Cm we haven't tested the coupling's effect on the formation energy against measurement, and it can differ much between functionals and between programs.", "The hull is built from a list of measured and predicted phases of these elements, in the same method. Most of those were relaxed by a learned potential and then loosely by DFT, which in a few left the potential's cell as it was.", "In our tests the cohesive energies of Th to Cm missed by up to 1 eV per atom.", "The density takes Pu's mass number as 244.", "The formation energy is relative to bcc Cs, distorted δ-Pu (not its usual form, antiferromagnetic in r²SCAN+rVV10, unlike the real metal) and orthorhombic S₈.", "Our list of phases has no other structure of this formula, so none was compared.", "A partly filled 5f shell has several states in r²SCAN, and a calculation can end in one that is up to 0.1 eV per atom above the lowest, with another gap and another ranking of the magnetic orders.", "The moments on plutonium are the spins alone, without the orbital moment, which opposes the spin and is usually as large or larger. The real moments on plutonium, and their order, may be quite different, or they may vanish.", "Plutonium has no stable isotope, so this crystal is radioactive.", "With spin–orbit coupling a gap in r²SCAN+rVV10 is usually too narrow, so it needn't be nearer the real one than the gap without.", "r²SCAN+rVV10 can choose the wrong magnetic order, or give one to a crystal that really has none."], "caution": "Some of these results are doubtful; see the notes after them.", "structure": {"cell": {"a": 7.091, "c": 14.06}, "sites": [["Cs", "8i", 0.1948, 0.1948, 0.3554], ["Pu", "2a", 0, 0, 0], ["S", "8i", 0.2047, 0.2047, 0.1074]], "relaxed_in": "r²SCAN+rVV10", "before_relaxation": {"source": "a calculated one from the Alexandria database", "space_group": "I-42m", "cell": {"a": 7.269, "c": 14.227}, "sites": [["Cs", "8i", 0.1968, 0.1968, 0.3559], ["Pu", "2a", 0, 0, 0], ["S", "8i", 0.2012, 0.2012, 0.1065]]}}, "values": {"formation_energy_eV_per_atom": -1.49, "energy_above_hull_meV_per_atom": 65, "cohesive_energy_eV_per_atom": 3.62, "band_gap_eV": 1.49, "gap_is_direct": false, "least_direct_gap_eV": 1.51, "density_g_per_cm3": 4.25, "volume_Å3_per_atom": 39.27, "magnetic_order": "antiferromagnetic", "kind_of_order_is_decided_in_this_method": false, "net_moment_μB_per_formula_unit": 0.0, "formation_energy_with_spin_orbit_eV_per_atom": -1.505, "band_gap_with_spin_orbit_eV": 1.29, "dimensions_of_bonding": 3, "is_polar": false, "nearest_neighbours_Å": {"Pu–S": 2.55, "Cs–S": 3.49}, "neighbours": {"Cs": "6 S at 3.49 to 3.72 Å and 1 Pu at 3.67 Å [CsS₆ octahedron, angles 67 to 111°]", "Pu": "4 S at 2.55 Å [PuS₄ tetrahedron]", "S": "1 Pu at 2.55 Å and 6 Cs at 3.49 to 3.72 Å"}, "shortest_distances_of_other_pairs_Å": {"Cs–Cs": 3.91}, "lowest_mixture_of_other_formulas": [{"formula": "Cs2PuS3", "space_group": "P2_1/m", "share_of_atoms": 0.667, "formation_energy_eV_per_atom": -1.694, "structure_is_by_analogy": true}, {"formula": "Cs2S", "space_group": "Pnma", "share_of_atoms": 0.333, "formation_energy_eV_per_atom": -1.279, "structure_is_from": "the Materials Project"}], "energy_above_that_mixture_meV_per_atom": 65}, "notes_on_the_results": {"notes": ["The magnetic order is undecided, since the orders that were compared may have ended in different structures or states.", "Its gap is called direct or indirect in the zone of the magnetic cell, which is twice as large as the crystal's primitive cell and folds its bands. r²SCAN puts the filled 5f levels of plutonium too high and the empty ones too low, so the real gap may be much wider than r²SCAN's."]}, "run_times": {"relaxation_and_ground_state": ["The learned potential PET-OMat, first guess at the structure, which DFT may not use (9 atoms): 8 s on 4 vCPUs (AMD EPYC).", "r²SCAN+rVV10 single point, 5 runs (spin-polarised): from 22 s (9 atoms, 16 k-points, light settings) to 82 s (18 atoms, 8 k-points, light settings) on 4 vCPUs (Intel Xeon), summing to 3.9 min.", "r²SCAN+rVV10 single point (18 atoms, 16 k-points, spin-polarised, light settings): 42 s on 16 vCPUs (Intel Xeon).", "r²SCAN+rVV10 relaxation, 4 runs (spin-polarised): from 58 s (9 atoms, 147 k-points, 2 steps) to 3.7 min (18 atoms, 64 k-points, 2 steps) on 16 vCPUs (Intel Xeon), summing to 8.3 min.", "r²SCAN+rVV10 single point with band energies, 4 runs (18 atoms, spin-polarised): from 65 s (15 k-points, bands at 9 k-points) to 3.0 min (64 k-points, bands at 60 k-points) on 16 vCPUs (Intel Xeon), summing to 9.3 min.", "r²SCAN+rVV10 single point with band energies, 2 runs (18 atoms, 64 k-points, spin-polarised): 4.3 min (bands at 48 k-points) and 4.9 min (bands at 60 k-points) on 32 vCPUs (Intel Xeon).", "r²SCAN+rVV10+SOC single point with band energies, 2 runs (18 atoms, 15 k-points): 3.5 min (bands at 9 k-points) and 54 min (with a search for the band edges over many further k-points) on 16 vCPUs (Intel Xeon).", "Together these used 25 vCPU-hours."]}}